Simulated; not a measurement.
{"formula": "TaFe2Ni9", "space_group": "P4/mmm", "property": "Bader charges", "method": {"name": "r²SCAN, with Bader's analysis of the density", "program": "our DFT code", "known_error": "In our tests on over 100 crystals, our DFT code's and VASP's mean charges of an element differed by 0.01 e in the median, and by about 0.3 e at most, in perchlorates, where our DFT code's match a calculation with all the electrons."}, "notes": ["Sites are numbered by element in the order of the structure's list, and are given only where an element's atoms differ by 0.05 e or more.", "A Bader charge is not an oxidation state: in a salt it's usually smaller, and in an alloy it also counts how the atoms share the space.", "Our own script averages the atoms' charges, and gives any maximum of the density on a bond between two like atoms of a non-metal or metalloid to those atoms.", "Electrons between the atoms, as in an electride, count as an atom's unless the density has a maximum there.", "The values leave out spin–orbit coupling.", "The remaining notes are on the crystal's structure and ground state.", "r²SCAN puts the magnetic metals Cr, Fe and Co too low in energy beside many of their compounds, so one that has been made can seem unstable, most of all where that element is among its competing phases.", "r²SCAN can give a metal moments that are too large, or that the real one lacks, and can choose the wrong order."], "caution": "The crystal's structure or ground state is in some doubt; see the notes after the results.", "structure": {"cell": {"a": 3.564, "c": 10.631}, "sites": [["Ta", "1a", 0, 0, 0], ["Fe", "2g", 0, 0, 0.3398], ["Ni", "1c", 0.5, 0.5, 0], ["Ni", "2e", 0, 0.5, 0.5], ["Ni", "2h", 0.5, 0.5, 0.3362], ["Ni", "4i", 0, 0.5, 0.1728]], "relaxed_in": "r²SCAN", "starting_structure": "a calculated one from the Alexandria database"}, "values": {"mean_charges_e": {"Ta": 1.36, "Fe": 0.54, "Ni": -0.27}, "charges_of_unlike_sites_e": {"Ni1": -0.47, "Ni2": -0.19, "Ni3": -0.17, "Ni4": -0.31}, "mean_basin_volumes_Å3": {"Ta": 12.2, "Fe": 10.2, "Ni": 11.4}}, "ground_state": {"method": "r²SCAN", "program": "our DFT code", "energy_above_hull_meV_per_atom": 25, "magnetic_order": "antiferromagnetic", "kind_of_order_is_decided_in_this_method": false}, "notes_on_the_results": {"notes": ["The remaining notes are on the crystal's structure and ground state.", "The magnetic order is undecided, since the lowest states are too close to rank with confidence."]}, "run_times": {"this_property": ["Our DFT code, r²SCAN single point with Bader charges (24 atoms, 392 k-points, spin-polarised): 73 s on 16 vCPUs (AMD EPYC)."]}}